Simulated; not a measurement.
{"formula": "Y3ScS4", "space_group": "Cmmm", "property": "Bader charges", "method": {"name": "r²SCAN, with Bader's analysis of the density", "program": "our DFT code", "known_error": "In our tests on over 100 crystals, our DFT code's and VASP's mean charges of an element differed by 0.01 e in the median, and by about 0.3 e at most, in perchlorates, where our DFT code's match a calculation with all the electrons."}, "notes": ["A Bader charge is not an oxidation state: in a salt it's usually smaller, and in an alloy it also counts how the atoms share the space.", "Our own script averages the atoms' charges, and gives any maximum of the density on a bond between two like atoms of a non-metal or metalloid to those atoms.", "Electrons between the atoms, as in an electride, count as an atom's unless the density has a maximum there."], "structure": {"cell": {"a": 7.715, "b": 10.905, "c": 3.857}, "sites": [["Y", "2a", 0, 0, 0], ["Y", "4f", 0.25, 0.25, 0.5], ["Sc", "2b", 0.5, 0, 0], ["S", "4h", 0.2606, 0, 0.5], ["S", "4i", 0, 0.2553, 0]], "relaxed_in": "r²SCAN", "starting_structure": "a calculated one from the Alexandria database"}, "values": {"mean_charges_e": {"Y": 1.73, "Sc": 1.61, "S": -1.7}, "mean_basin_volumes_Å3": {"Y": 15.1, "Sc": 11.5, "S": 26.4}}, "ground_state": {"method": "r²SCAN", "program": "our DFT code", "energy_above_hull_meV_per_atom": 20, "magnetic_order": "none"}, "run_times": {"this_property": ["Our DFT code, r²SCAN single point with Bader charges (8 atoms, 600 k-points): 19 s on 4 vCPUs (AMD EPYC)."]}}